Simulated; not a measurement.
{"formula": "CaTa4O11", "space_group": "P6_322", "property": "vacancy", "of": {"defect": "O vacancy", "site": ["O", "4f", "1/3", "2/3", 0.034], "charge": 0}, "method": {"name": "r²SCAN supercell, relaxed in a fixed cell", "program": "dft", "known_error": "In 25 pure metals the vacancy's energy was 0.3 eV from the measured one on average and up to 1.1 eV off, and O's in twelve oxides 0.8 eV and up to 1.9; no alloy or metallic compound was checked, and of magnetic compounds only two oxides, whose O vacancies were 0.3 and 0.9 eV too high."}, "notes": ["It is in a supercell of 96 atoms that repeats every 10.8 Å.", "In the compound the chemical potential of O is at most its element's, and wherever it is lower, the vacancy costs less by as much.", "Only the neutral defect was calculated, though in a crystal with a gap a charged one may cost less.", "An element's sites are numbered in the order in which the structure lists them.", "The values leave out spin–orbit coupling.", "The remaining notes are on the crystal's structure and ground state.", "In a wide-gap oxide of Ti, V, Nb, Ta, Mo or W, the gap in r²SCAN is typically 0 to 15% below the measured edge of absorption, by our tests.", "With spin–orbit coupling a gap in r²SCAN is usually too narrow, so it needn't be nearer the real one than the gap without."], "values": {"formation_energy_with_its_atom_put_in_its_element_eV": 5.06, "the_same_with_no_atom_moved_eV": 5.8, "element_as": "O₂ molecules", "change_of_net_moment_muB": 0.0}, "structure": {"cell": {"a": 6.221, "c": 12.287}, "sites": [["Ca", "2c", "1/3", "2/3", 0.25], ["Ta", "2d", "1/3", "2/3", 0.75], ["Ta", "6g", 0.6415, 0, 0], ["O", "4f", "1/3", "2/3", 0.034], ["O", "6g", 0.2457, 0, 0], ["O", "12i", 0.0545, 0.4343, 0.6557]], "relaxed_in": "r²SCAN", "starting_structure": "a measured one from the Crystallography Open Database"}, "ground_state": {"method": "r²SCAN", "program": "dft", "energy_above_hull_meV_per_atom": 0, "magnetic_order": "none"}, "notes_on_the_results": {"notes": ["Of the sites that DFT relaxed, the cheapest is O1.", "Relaxing moves the nearest atoms: 3 Ta by 0.07 Å inwards on average; 3 O by 0.20 Å inwards on average.", "The crystal's gap in r²SCAN is 4.09 eV, and the vacancy leaves 2.0 electrons in it, about 2.3 eV above the valence band.", "A learned potential (PET-OMat) gave DFT its first guesses, and found no other low minimum by pushing the atoms around this vacancy. Also relaxed: O2, 0.84 eV higher (its largest move is O's 0.14 Å and its highest filled level lies about 2.9 eV above the valence band); O3, 1.67 eV higher (its largest move is O's 0.12 Å and its highest filled level lies about 3.1 eV above the valence band)."]}, "run_times": {"this_property": ["The learned potential PET-OMat, relaxations of a supercell with a vacancy (95 atoms, 3 defect positions): 1.7 min on 16 vCPUs (Intel Xeon).", "r²SCAN relaxation in a fixed cell, 5 runs (2×2×2 k-mesh): from 4.1 min (95 atoms, 9 steps) to 17 min (95 atoms, 14 steps) on 16 vCPUs, summing to 42 min.", "r²SCAN single point, 12 runs (95 atoms): from 31 s (2×2×2 k-mesh) to 7.9 min (2×2×2 k-mesh, spin-polarised) on 16 vCPUs, summing to 33 min.", "r²SCAN single point, 2 runs (32 atoms): 12 s (24 k-points) and 21 s (81 k-points) on 4 vCPUs (AMD EPYC).", "Together these used 21 vCPU-hours.", "Its runs, timed or not, include those on the perfect crystal, but not any shared ones behind its element's energy."]}}